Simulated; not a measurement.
{"formula": "ErSi2", "space_group": "P6/mmm", "property": "cell", "units": {"volume": "Å³ per atom", "a": "Å", "c": "Å"}, "notes": ["A calculated cell leaves out zero-point and thermal expansion, unless its method names them.", "The starting structure is a calculated one from the Materials Project, with 3 atoms in the primitive cell.", "The real crystal lacks some of its Si. This is the ideal structure, with none missing.", "Our PAW files hold the 4f electrons of Er in the core, as those of a trivalent ion, so its 4f moments and levels are left out unless a method treats that shell by name.", "A method without structure_from relaxed the crystal itself. Its time sums all of its runs on this crystal, with any search of magnetic orders. A method with structure_from starts from that ground state, whose runs its time leaves out, and so does one with relaxed_again_from, which then relaxes the crystal by its own method. Runs on elements and free atoms, which many crystals share, are mostly left out too. Machines differ, so like runs' times can differ severalfold. K-points are counted before symmetry."], "calculated": {"learned potentials": [{"method": "MACE-MPA-0 (a learned potential that was trained on PBE), at its own relaxed structure and not DFT's", "program": "UPET 0.3.1; MACE 0.3.16; ASE 3.30", "calculation": "a look by learned potentials", "values": {"volume": 18.8}, "vCPU_hours": 0.2, "longest_run": "The learned potentials MACE-MPA-0 and PET-OMat, relaxation in each (27 atoms): 28 s on 4 vCPUs (AMD EPYC)", "time_is_shared_with": ["PET-OMat"]}, {"method": "PET-OMat (a learned potential that was trained on PBE), at its own relaxed structure and not DFT's", "program": "UPET 0.3.1; MACE 0.3.16; ASE 3.30", "calculation": "a look by learned potentials", "values": {"volume": 18.74}, "vCPU_hours": 0.2, "longest_run": "The learned potentials MACE-MPA-0 and PET-OMat, relaxation in each (27 atoms): 28 s on 4 vCPUs (AMD EPYC)", "time_is_shared_with": ["MACE-MPA-0"]}], "the local density approximation": [{"method": "LDA", "program": "our DFT code", "values": {"volume": 17.58, "a": 4.021, "c": 3.767}, "vCPU_hours": 0.2, "longest_run": "Our DFT code, LDA relaxation (3 atoms, 5,202 k-points, 5 steps): 57 s on 4 vCPUs (Intel Xeon)"}], "GGAs": [{"method": "AM05", "program": "VASP 6.6.1", "values": {"volume": 17.97, "a": 4.055, "c": 3.785}}, {"method": "BLYP", "program": "our DFT code", "values": {"volume": 19.87, "a": 4.161, "c": 3.975}, "vCPU_hours": 0.17, "longest_run": "Our DFT code, BLYP relaxation (3 atoms, 4,352 k-points, 5 steps): 53 s on 4 vCPUs (Intel Xeon)"}, {"method": "PBE", "program": "VASP 6.6.1", "values": {"volume": 18.72, "a": 4.09, "c": 3.875}}, {"method": "PBE", "program": "our DFT code", "values": {"volume": 18.75, "a": 4.095, "c": 3.873}, "vCPU_hours": 0.22, "longest_run": "Our DFT code, PBE relaxation (3 atoms, 4,352 k-points, 5 steps): 56 s on 4 vCPUs (Intel Xeon)"}, {"method": "PBEsol", "program": "our DFT code", "values": {"volume": 18.08, "a": 4.057, "c": 3.806}, "vCPU_hours": 0.21, "longest_run": "Our DFT code, PBEsol relaxation (3 atoms, 4,608 k-points, 5 steps): 51 s on 4 vCPUs (Intel Xeon)"}, {"method": "PBEsol", "program": "VASP 6.6.1", "values": {"volume": 18.08, "a": 4.061, "c": 3.798}}, {"method": "revPBE", "program": "our DFT code", "values": {"volume": 19.1, "a": 4.117, "c": 3.904}, "vCPU_hours": 0.19, "longest_run": "Our DFT code, revPBE relaxation (3 atoms, 4,352 k-points, 5 steps): 56 s on 4 vCPUs (Intel Xeon)"}, {"method": "RPBE", "program": "our DFT code", "values": {"volume": 19.23, "a": 4.125, "c": 3.916}, "vCPU_hours": 0.17, "longest_run": "Our DFT code, RPBE relaxation (3 atoms, 4,352 k-points, 5 steps): 54 s on 4 vCPUs (Intel Xeon)"}], "GGAs with dispersion forces": [{"method": "BEEF-vdW", "program": "VASP 6.6.1", "values": {"volume": 18.53, "a": 4.076, "c": 3.864}}, {"method": "optB86b-vdW", "program": "VASP 6.6.1", "values": {"volume": 18.48, "a": 4.086, "c": 3.834}}, {"method": "optB88-vdW", "program": "VASP 6.6.1", "values": {"volume": 18.83, "a": 4.102, "c": 3.876}}, {"method": "PBE+D3", "program": "our DFT code", "values": {"volume": 18.0, "a": 4.047, "c": 3.806}, "vCPU_hours": 0.2, "longest_run": "Our DFT code, PBE+D3 relaxation (3 atoms, 4,608 k-points, 5 steps): 58 s on 4 vCPUs (Intel Xeon)"}, {"method": "rev-vdW-DF2", "program": "VASP 6.6.1", "values": {"volume": 18.48, "a": 4.087, "c": 3.833}}, {"method": "revPBE+D3", "program": "our DFT code", "values": {"volume": 17.66, "a": 4.027, "c": 3.772}, "vCPU_hours": 0.17, "longest_run": "Our DFT code, revPBE+D3 relaxation (3 atoms, 5,202 k-points, 5 steps): 57 s on 4 vCPUs (Intel Xeon)"}, {"method": "rVV10", "program": "VASP 6.6.1", "values": {"volume": 19.02, "a": 4.115, "c": 3.89}}, {"method": "vdW-DF-cx", "program": "VASP 6.6.1", "values": {"volume": 18.27, "a": 4.076, "c": 3.81}}, {"method": "vdW-DF2", "program": "VASP 6.6.1", "values": {"volume": 20.15, "a": 4.186, "c": 3.983}}, {"method": "vdW-DF3-opt2", "program": "VASP 6.6.1", "values": {"volume": 18.4, "a": 4.081, "c": 3.826}}], "meta-GGAs": [{"method": "LAK", "program": "VASP 6.6.1", "values": {"volume": 18.59, "a": 4.033, "c": 3.96}}, {"method": "MS2", "program": "VASP 6.6.1", "values": {"volume": 17.99, "a": 4.002, "c": 3.89}}, {"method": "OFR2", "program": "VASP 6.6.1", "values": {"volume": 18.31, "a": 4.059, "c": 3.849}}, {"method": "revTPSS", "program": "VASP 6.6.1", "values": {"volume": 18.08, "a": 4.054, "c": 3.811}}, {"method": "r²SCAN", "program": "our DFT code", "values": {"volume": 18.49, "a": 4.053, "c": 3.898}, "vCPU_hours": 0.14, "longest_run": "Our DFT code, r²SCAN relaxation (3 atoms, 4,352 k-points, 6 steps): 18 s on 4 vCPUs (Intel Xeon)"}, {"method": "r²SCAN", "program": "VASP 6.6.1", "values": {"volume": 18.49, "a": 4.052, "c": 3.901}}, {"method": "r²SCAN+D3", "program": "our DFT code", "values": {"volume": 18.16, "a": 4.034, "c": 3.866}, "vCPU_hours": 0.2, "longest_run": "Our DFT code, r²SCAN+D3 relaxation (3 atoms, 4,352 k-points, 6 steps): 40 s on 4 vCPUs (Intel Xeon)"}, {"method": "r²SCAN+D4", "program": "our DFT code", "values": {"volume": 18.29, "a": 4.042, "c": 3.878}, "vCPU_hours": 0.19, "longest_run": "Our DFT code, r²SCAN+D4 relaxation (3 atoms, 4,352 k-points, 6 steps): 41 s on 4 vCPUs (Intel Xeon)"}, {"method": "r²SCAN+rVV10", "program": "our DFT code", "values": {"volume": 18.33, "a": 4.047, "c": 3.876}, "vCPU_hours": 0.25, "longest_run": "Our DFT code, r²SCAN+rVV10 single point (6 atoms, 500 k-points, spin-polarised, light settings): 21 s on 4 vCPUs (Intel Xeon)"}, {"method": "SCAN", "program": "VASP 6.6.1", "values": {"volume": 18.19, "a": 4.024, "c": 3.892}}], "hybrid functionals": [{"method": "B3LYP", "program": "our DFT code", "values": {"volume": 19.27, "a": 4.095, "c": 3.98}, "vCPU_hours": 0.61, "longest_run": "Our DFT code, B3LYP relaxation (3 atoms, 8×8×8 k-mesh, 5 steps): 99 s on 16 vCPUs (Intel Xeon)"}, {"method": "HSE06", "program": "our DFT code", "values": {"volume": 18.46, "a": 4.051, "c": 3.897}, "vCPU_hours": 0.61, "longest_run": "Our DFT code, HSE06 relaxation (3 atoms, 8×8×8 k-mesh, 4 steps): 1.7 min on 16 vCPUs (Intel Xeon)"}, {"method": "HSE06+D3", "program": "our DFT code", "values": {"volume": 17.48, "a": 3.984, "c": 3.816}, "vCPU_hours": 0.68, "longest_run": "Our DFT code, HSE06+D3 relaxation (3 atoms, 8×8×8 k-mesh, 6 steps): 94 s on 16 vCPUs (Intel Xeon)"}, {"method": "HSEsol", "program": "our DFT code", "values": {"volume": 18.0, "a": 4.023, "c": 3.852}, "vCPU_hours": 0.61, "longest_run": "Our DFT code, HSEsol relaxation (3 atoms, 8×8×8 k-mesh, 5 steps): 1.7 min on 16 vCPUs (Intel Xeon)"}, {"method": "PBE0", "program": "our DFT code", "values": {"volume": 18.41, "a": 4.049, "c": 3.888}, "vCPU_hours": 0.55, "longest_run": "Our DFT code, PBE0 relaxation (3 atoms, 8×8×8 k-mesh, 5 steps): 87 s on 16 vCPUs (Intel Xeon)"}, {"method": "r²SCAN0", "program": "our DFT code", "values": {"volume": 18.32, "a": 4.039, "c": 3.89}, "vCPU_hours": 0.46, "longest_run": "Our DFT code, r²SCAN0 relaxation (3 atoms, 8×8×8 k-mesh, 5 steps): 67 s on 16 vCPUs (AMD EPYC)"}, {"method": "r²SCANh", "program": "our DFT code", "values": {"volume": 18.41, "a": 4.034, "c": 3.917}, "vCPU_hours": 0.5, "longest_run": "Our DFT code, r²SCANh relaxation (3 atoms, 8×8×8 k-mesh, 6 steps): 73 s on 16 vCPUs (AMD EPYC)"}]}, "without_a_value": [{"methods": ["HSE06 in VASP"], "why": "Our set-up doesn't run it."}, {"methods": ["r²SCAN in ABINIT"], "why": "Our set-up doesn't run it."}, {"methods": ["r²SCAN-L in VASP"], "why": "Our set-up doesn't run it."}]}